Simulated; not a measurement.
{"formula": "YVO3", "space_group": "C2/c", "property": "Bader charges", "method": {"name": "r²SCAN+U (U = 1 eV on V), with Bader's analysis of the density", "program": "our DFT code", "known_error": "In our tests on over 100 crystals, our DFT code's and VASP's mean charges of an element differed by 0.01 e in the median, and by about 0.3 e at most, in perchlorates, where our DFT code's match a calculation with all the electrons."}, "notes": ["A Bader charge is not an oxidation state: in a salt it's usually smaller, and in an alloy it also counts how the atoms share the space.", "Our own script averages the atoms' charges, and gives any maximum of the density on a bond between two like atoms of a non-metal or metalloid to those atoms.", "The remaining notes are on the crystal's structure and ground state.", "In our tests on oxides, the gap in r²SCAN with a U missed measured ones by 0.5 eV on average, and was about as often too wide as too narrow.", "r²SCAN+U can choose the wrong magnetic order, or give one to a crystal that really has none."], "caution": "The crystal's structure or ground state is in some doubt; see the notes after the results.", "structure": {"cell": {"a": 9.627, "b": 5.501, "c": 9.219, "beta": 110.49}, "sites": [["Y", "8f", 0.1418, 0.1905, 0.6338], ["V", "4c", 0.25, 0.25, 0], ["V", "4e", 0, 0.2814, 0.25], ["O", "8f", 0.0667, 0.2266, 0.0702], ["O", "8f", 0.1484, 0.4596, 0.8252], ["O", "8f", 0.1706, 0.0411, 0.3653]], "relaxed_in": "r²SCAN+U (U = 1 eV on V)", "starting_structure": "a calculated one from the Alexandria database"}, "values": {"mean_charges_e": {"Y": 2.22, "V": 1.93, "O": -1.38}, "mean_basin_volumes_Å3": {"Y": 12.4, "V": 7.8, "O": 12.3}}, "ground_state": {"method": "r²SCAN+U", "program": "our DFT code", "energy_above_hull_meV_per_atom": 50, "magnetic_order": "antiferromagnetic"}, "notes_on_the_results": {"notes": ["The remaining notes are on the crystal's structure and ground state.", "The crystal lies 50 meV per atom above another structure of this formula, a measured one (COD 1531189) in space group Pnma.", "In its magnetic order, a distortion strains the crystal by up to 0.2%, which is averaged out in the structure that is given."]}, "run_times": {"this_property": ["Our DFT code, r²SCAN+U single point with Bader charges (40 atoms, 96 k-points, spin-polarised): 2.9 min on 16 vCPUs (AMD EPYC)."]}}